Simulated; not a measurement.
{"formula": "La2IrPt3As4", "space_group": "P-4m2", "property": "magnetic ground state among collinear orders", "method": {"name": "r²SCAN", "program": "dft", "known_error": "On metals with no moment on V to Ni or in an f shell in our tests, it told rightly whether a magnet has a net moment or is an antiferromagnet in 4 of 7, gave moments to 7 of 18 that have no magnetic order, and made weak magnets' moments several times too large. Its competing phases and elements may have used any of our builds. Put on one zero, their energies agreed within 0.13 meV per atom in nine of ten, but about one magnetic run in fifty ended in another state."}, "notes": ["The moments are spins alone, and a site's is that within a sphere whose radius is about 0.4 of its atom's shortest bond.", "A label such as Pt1 counts that element's sites, in the structure's order.", "The values with spin–orbit coupling rest on a further run, with no atom moved and the spins started along c. All the others leave it out."], "caution": "Some of these results are doubtful; see the notes after them.", "values": {"magnetic_order": "ferromagnetic", "kind_of_order_is_decided_in_this_method": false, "net_moment_μB_per_formula_unit": 0.42, "magnetisation_T": 0.025, "site_moments_μB": {"Ir": 0.26, "Pt1": 0.09}, "spin_polarisation_at_fermi_level_percent": -6, "with_spin_orbit": {"sizes_of_spin_moments_μB": {"Ir": 0.23}, "net_spin_moment_μB_per_formula_unit": 0.38}, "without_it_on_the_same_k_points": {"sizes_of_spin_moments_μB": {"Ir": 0.28}, "net_spin_moment_μB_per_formula_unit": 0.44}, "list_of_orders": [{"order": "parallel spins", "energy_meV_per_magnetic_atom": 0}, {"order": "spins opposed in none of the Ir–Ir pairs at 4.44 Å and all at 9.90 Å", "energy_meV_per_magnetic_atom": 0.9}, {"order": "spins opposed in half of the Ir–Ir pairs at 4.44 Å and none at 9.90 Å", "energy_meV_per_magnetic_atom": 6.6}, {"order": "spins opposed in half of the Ir–Ir pairs at 4.44 Å and all at 9.90 Å", "energy_meV_per_magnetic_atom": 7.2}]}, "structure": {"cell": {"a": 4.447, "c": 9.885}, "sites": [["La", "2g", 0, 0.5, 0.2485], ["Ir", "1a", 0, 0, 0], ["Pt", "1b", 0.5, 0.5, 0], ["Pt", "2g", 0, 0.5, 0.619], ["As", "1c", 0.5, 0.5, 0.5], ["As", "1d", 0, 0, 0.5], ["As", "2g", 0, 0.5, 0.8707]], "relaxed_in": "r²SCAN", "starting_structure": "a calculated one from the Alexandria database"}, "ground_state": {"method": "r²SCAN", "program": "dft", "energy_above_hull_meV_per_atom": 135}, "notes_on_the_results": {"notes": ["By their coarse meshes of k-points, the list's energies can be several meV off.", "The polarisation is averaged over about 0.1 eV, and is negative since it favours the minority spin.", "The magnetic order is undecided, since the lowest states are too close to rank with confidence. One of them has opposed spins and no net moment, and the values are for another. DFT often gives a metal weak moments that the real one lacks, so this one's may not be real.", "This is the lowest state found from eight collinear starts. The list's distances and energies, per Ir, are from rougher runs with fewer k-points, on the structure relaxed from parallel spins. With the two compared states relaxed and with the full k-points, the best other state lies 1.2 meV per Ir higher. The list leaves out further states, from +8.2 up."]}}